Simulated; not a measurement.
{"formula": "Yb2SnGe2", "space_group": "P4/mbm", "property": "band gap", "method": {"name": "HSE06, without phonons or spin–orbit coupling", "program": "dft", "known_error": "In our tests HSE06 closed several narrow gaps, of up to 0.3 eV, and an optical one of 0.75 eV. A zero can also be false where the real crystal has a lower symmetry."}, "notes": ["The remaining notes are on the crystal's structure and ground state.", "r²SCAN binds trivalent Yb too weakly, by about 0.6 eV for each Yb atom beyond its usual error, and divalent YbCl₂ by 0.4, in our tests against measurement. It also puts Yb's filled 4f levels too high, which narrows the gap of a compound of divalent Yb or closes it."], "caution": "The crystal's structure or ground state is in some doubt; see the notes after the results.", "values": {"band_gap_eV": 0.0, "band_gap_with_spin_orbit_eV": null}, "structure": {"cell": {"a": 7.359, "c": 4.28}, "sites": [["Yb", "4g", 0.1772, 0.6772, 0], ["Sn", "2b", 0, 0, 0.5], ["Ge", "4h", 0.3801, 0.8801, 0.5]], "relaxed_in": "r²SCAN", "starting_structure": "a calculated one from the Materials Project"}, "ground_state": {"method": "r²SCAN", "program": "dft", "energy_above_hull_meV_per_atom": 0, "band_gap_eV": 0.0, "band_gap_with_spin_orbit_eV": 0.0, "magnetic_order": "none"}, "notes_on_the_results": {"notes": ["HSE06 with spin–orbit coupling wasn't run, since so plain a metal would have no gap with it either.", "The remaining notes are on the crystal's structure and ground state.", "Spin–orbit coupling takes the ground state's density of states at the Fermi level from 0.74 to 1.96 per eV per atom. So large a change may come from a sharp peak, and is then unreliable."]}, "run_times": {"this_property": ["HSE06 single point with band energies (10 atoms, 64 k-points, bands at 8 k-points): 3.1 min on 16 vCPUs (AMD EPYC)."]}}